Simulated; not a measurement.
{"formula": "YTiO3", "space_group": "Pnma", "property": "a calculation that gave no result", "of": "the bulk modulus, at the volume where the RPA's energy is least", "method": {"name": "the RPA on the bulk modulus, starting from the crystal as relaxed in r²SCAN+U (U = 1.4 eV on Ti)", "program": "Our DFT code; VASP 6.6.1", "in_general": "Exact exchange plus correlation in the random-phase approximation (RPA), on r²SCAN's orbitals, at five volumes, without vibrations. The ground state's own method gives the curve's shape. Against measurements listed by Goldzak et al. (2022) and Levämäki et al. (2014), it missed on average by 2% for seven simple insulators, 4% for ten nonmagnetic transition metals and 7% for five soft metals. r²SCAN missed by 3, 8 and 6%. VASP gives the exchange and correlation energies, or our DFT code for a soft metal, and in a check the other repeats them. Our own scripts choose the cells, combine and extrapolate the runs, and fit the curve."}, "notes": ["Its times may leave out other runs that it had begun."], "structure": {"cell": {"a": 5.725, "b": 7.613, "c": 5.332}, "sites": [["Y", "4c", 0.0749, 0.25, 0.4768], ["Ti", "4a", 0, 0, 0], ["O", "4c", 0.4553, 0.25, 0.625], ["O", "8d", 0.1894, 0.5585, 0.6903]], "relaxed_in": "r²SCAN+U (U = 1.4 eV on Ti)", "starting_structure": "a measured one from the Crystallography Open Database"}, "notes_on_the_results": {"notes": ["The calculation failed at 3 of its 5 volumes, as at 11.62 Å³ per atom. Started afresh, as the RPA's runs are, r²SCAN didn't reach the state that it was relaxed in. It gave up to 0.8 μB on an atom, and no gap."]}, "run_times": {"this_calculation": ["Our DFT code, r²SCAN+U relaxation in a fixed cell, 8 runs (20 atoms, 180 k-points, spin-polarised): from 24 s (1 step) to 4.2 min (7 steps) on 16 vCPUs, summing to 16 min."]}}